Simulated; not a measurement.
{"material": "amorphous SiO₂/largely crystalline HfO₂ with an oxide layer of 75% Sr and 25% Ti", "family": "dipole layers between amorphous silica and largely crystalline hafnia", "design": {"dopant": "Ti", "codopant": "Sr", "share": 75}, "added_cations_1e14_per_cm2": {"Sr": 5.44, "Ti": 1.81}, "method": "Learned potentials made this structure. NEP89 quenched the two films, and PET-MAD relaxed them, and then, with every mass set to 25 u, melted the middle of the stack at 5000 K, held it at 3200 K for 4.5 ps, cooled it to 1400 K in 9 ps and then to 100 K, and relaxed it. r²SCAN at 500 eV (PAW, Γ point, dipole correction) then relaxed it for up to 12 steps, towards 0.12 eV/Å. Atoms tagged 0 stayed where the potentials put them, and those tagged 2 moved as one body. The undoped stacks' and crystalline oxides' values were calculated beforehand in the DFT code, with the same PAW files. A threshold shift is the vacuum step of a blank, which is the same stack with a layer of HfO₂, less this stack's.", "check_against_measurements": "This method missed its check: for six elements, differences between mean shifts were 0.32 V off, where 0.25 was allowed and predicting no change gives 0.44. That supports a large change's direction, and not its size. The other quantities are unchecked. Measured with Sr alone, in other stacks: the most negative of five caps of unknown dose (Kirsch et al., Applied Physics Letters, 2008), whose shifts were 0.25 to 0.6 V in size (Sivasubramani et al., VLSI Symposium 2007). Measured with Ti alone, in other stacks: about +0.25 V for 1 nm of its oxide (Maeng et al., Applied Physics Letters 96, 082905, 2010).", "limits": "There is no silicon channel, gate metal or fixed charge, and the layer was put at the interface by hand. The potentials have no explicit long-range electrostatics. PET-MAD's energies favour large dipoles more than r²SCAN's do, so it probably exaggerates differences between layers. The slab's free faces can set its gap. The melt's height is fixed by an assumed volume for each oxide, which the added thickness mostly repeats.", "note": "This is one small glass. Its step scatters from glass to glass by 0.6 to 1.2 V, depending on the layer, so only the mean of many is a prediction. A state's shares are as the DFT code divides it among the atoms, and another division would give other shares.", "zero_of_the_shifts": "The blank only adds HfO₂ to HfO₂, which should shift nothing, yet its vacuum step lies 0.26 ± 0.05 V from that of the stack with no layer, for an unknown cause. So the zero of these shifts is unsure by about that much, and those from the blank were mostly more negative than the measured ones.", "threshold_shift_of_all_cells_V": {"mean": -0.927, "standard_error": 0.08, "cells": 128, "mean_from_the_stack_with_no_layer": -0.662}, "r2SCAN": {"vacuum_step_hafnia_less_silica_eV": -1.413, "slab_gap_eV": 3.094, "highest_filled_state_shares": {"O": 0.95, "Si": 0.04, "Hf": 0.0, "Ti": 0.0, "Sr": 0.01}, "lowest_empty_state_shares": {"O": 0.23, "Si": 0.0, "Hf": 0.06, "Ti": 0.71, "Sr": 0.01}, "threshold_shift_V": -0.427, "largest_force_left_eV_per_angstrom": 0.068, "dopants": {"Sr": {"effective_coordination_number": 4.67, "oxygen_bond_angstrom": 2.494, "share_of_its_oxygens_on_Si": 0.39, "share_of_its_oxygens_on_Hf": 0.61}, "Ti": {"effective_coordination_number": 4.17, "oxygen_bond_angstrom": 1.865, "share_of_its_oxygens_on_Si": 0.11, "share_of_its_oxygens_on_Hf": 0.89}}, "Si_O_Si_bridges": 43, "oxygens_on_one_Si": 11, "O_O_bonds": 0}, "structure_from_the_learned_potentials": {"cell_angstrom": [10.5, 10.5, 29.0], "elements": "O Si O Si O O Si Si O Si O Si O O O O Si O O O O Si Si O O O Si O O O O O Si O O O O Si O O O O Si O O Si Si Si O O O Si O O Si O O O O O O Si Si O O O O O Si Si Si Si O Hf O O Hf O O O Hf Hf O O O Hf O Hf O Hf O O Hf O O O O Hf O O O O O Hf Hf O O Hf Hf O O Hf Hf O Hf O O Hf O O O O O O O O Hf O Hf O Hf O O O O O O Hf O O O Hf Hf Hf O Ti O O O Sr Sr Sr O O Sr Sr O O O Sr Ti O", "tags": "001110000111110001010111100110010101011101101011111100110110000000000011112222222112121111212222121111112121222222222121111222211122121211112111111111111111111111", "positions_angstrom": [[10.264, 2.8, 5.375], [2.263, 7.018, 6.92], [3.639, 2.114, 19.38], [5.418, 10.383, 13.635], [1.47, 5.792, 10.661], [3.798, 2.827, 8.165], [10.419, 5.594, 7.415], [8.931, 3.667, 5.884], [3.517, 6.931, 5.917], [4.848, 2.243, 18.215], [4.437, 4.522, 10.164], [3.726, 3.136, 9.733], [6.581, 3.33, 11.205], [6.059, 8.542, 10.6], [2.628, 7.058, 8.5], [5.298, 7.05, 7.741], [6.586, 6.3, 8.333], [5.898, 1.232, 12.753], [7.691, 7.498, 8.398], [8.986, 6.891, 10.732], [1.378, 5.684, 6.737], [9.915, 1.922, 11.167], [4.502, 8.662, 11.241], [9.126, 2.355, 9.792], [0.35, 0.591, 10.737], [4.754, 1.205, 6.223], [3.985, 2.627, 6.56], [6.686, 0.657, 10.368], [4.355, 1.44, 16.855], [5.816, 10.239, 8.194], [1.142, 0.468, 6.006], [4.027, 3.782, 17.798], [9.658, 3.0, 8.446], [2.714, 9.894, 16.14], [2.437, 2.69, 6.012], [2.334, 4.437, 12.688], [10.167, 6.987, 8.192], [5.849, 4.81, 10.925], [2.207, 3.293, 10.161], [6.639, 9.84, 14.494], [7.506, 3.908, 5.098], [1.246, 8.466, 10.473], [5.775, 9.976, 9.748], [3.308, 9.922, 7.316], [0.209, 3.326, 11.595], [5.055, 7.336, 6.153], [0.366, 9.732, 9.842], [9.062, 7.569, 9.306], [6.608, 5.704, 9.832], [8.92, 1.543, 12.318], [9.372, 9.171, 9.555], [1.534, 4.241, 11.308], [1.452, 8.335, 6.412], [1.031, 9.946, 8.412], [2.144, 7.155, 10.076], [4.461, 2.026, 10.69], [5.306, 8.948, 5.93], [4.192, 9.928, 10.265], [5.755, 5.517, 12.346], [5.923, 6.235, 5.288], [10.247, 4.506, 8.598], [1.723, 9.815, 6.99], [6.281, 4.722, 5.859], [6.855, 5.044, 7.348], [4.933, 3.802, 5.931], [8.547, 2.899, 7.267], [9.44, 5.187, 6.194], [0.447, 2.175, 7.86], [0.943, 2.064, 6.291], [4.836, 10.209, 6.888], [3.328, 0.872, 15.75], [6.0, 1.828, 11.225], [3.947, 5.132, 20.213], [1.208, 3.682, 15.594], [0.543, 6.355, 23.839], [0.538, 8.796, 23.9], [9.292, 2.409, 23.478], [2.288, 6.404, 21.88], [4.038, 6.354, 23.837], [2.289, 1.156, 21.896], [2.288, 7.65, 23.469], [0.551, 9.654, 16.581], [2.208, 8.903, 18.671], [9.289, 9.129, 22.087], [1.32, 3.849, 17.565], [5.791, 2.408, 23.478], [3.884, 10.247, 20.329], [2.137, 0.566, 19.638], [9.387, 5.902, 17.621], [2.53, 3.886, 19.265], [5.786, 6.408, 21.879], [1.032, 7.754, 15.98], [0.542, 4.991, 22.362], [2.289, 3.874, 22.081], [7.54, 8.797, 23.902], [0.54, 3.553, 23.896], [8.852, 0.938, 18.407], [9.289, 7.652, 23.47], [7.553, 10.292, 20.286], [4.364, 7.738, 20.038], [7.543, 5.336, 20.23], [5.698, 4.402, 15.434], [9.851, 2.809, 16.164], [9.266, 9.21, 19.504], [4.04, 10.243, 22.378], [0.38, 10.201, 20.262], [9.292, 6.404, 21.883], [10.355, 2.357, 18.109], [7.541, 10.244, 22.38], [5.791, 3.879, 22.083], [7.541, 1.111, 23.855], [2.29, 2.406, 23.478], [0.54, 10.243, 22.379], [9.293, 3.874, 22.079], [7.543, 4.991, 22.36], [0.543, 1.109, 23.855], [4.038, 8.795, 23.898], [7.552, 1.827, 19.529], [4.041, 1.109, 23.854], [7.067, 7.984, 19.37], [1.123, 0.74, 17.808], [6.322, 3.048, 18.402], [5.831, 0.856, 18.807], [5.791, 9.133, 22.091], [7.543, 3.554, 23.893], [5.79, 1.16, 21.896], [5.789, 7.651, 23.469], [9.38, 8.923, 17.55], [4.404, 5.332, 16.535], [4.061, 7.285, 15.751], [4.039, 4.99, 22.361], [2.289, 9.129, 22.087], [0.908, 5.16, 20.094], [9.29, 1.155, 21.897], [2.94, 6.49, 18.036], [7.538, 6.356, 23.833], [2.24, 1.966, 15.277], [2.393, 7.208, 19.798], [10.355, 7.534, 19.729], [4.911, 8.996, 17.728], [4.039, 3.552, 23.894], [9.486, 5.689, 19.606], [5.602, 9.483, 19.627], [5.815, 6.296, 19.682], [2.903, 4.751, 15.293], [10.008, 6.651, 16.006], [4.718, 9.124, 12.789], [8.958, 3.449, 19.102], [1.166, 2.419, 19.731], [2.283, 6.641, 13.908], [7.643, 4.337, 16.815], [7.6, 7.176, 12.509], [0.224, 5.345, 14.959], [4.221, 0.626, 14.419], [4.39, 3.516, 13.632], [6.973, 8.274, 16.534], [10.223, 10.258, 15.059], [8.532, 7.044, 15.114], [3.481, 7.427, 11.084], [8.526, 1.116, 14.458], [3.376, 8.302, 17.113], [5.964, 6.055, 17.71]]}, "structure_after_r2SCAN": {"cell_angstrom": [10.5, 10.5, 29.0], "elements": "O Si O Si O O Si Si O Si O Si O O O O Si O O O O Si Si O O O Si O O O O O Si O O O O Si O O O O Si O O Si Si Si O O O Si O O Si O O O O O O Si Si O O O O O Si Si Si Si O Hf O O Hf O O O Hf Hf O O O Hf O Hf O Hf O O Hf O O O O Hf O O O O O Hf Hf O O Hf Hf O O Hf Hf O Hf O O Hf O O O O O O O O Hf O Hf O Hf O O O O O O Hf O O O Hf Hf Hf O Ti O O O Sr Sr Sr O O Sr Sr O O O Sr Ti O", "tags": "001110000111110001010111100110010101011101101011111100110110000000000011112222222112121111212222121111112121222222222121111222211122121211112111111111111111111111", "positions_angstrom": [[10.264, 2.8, 5.375], [2.263, 7.018, 6.92], [3.184, 2.158, 19.187], [5.149, 10.475, 13.628], [1.36, 5.82, 10.572], [3.798, 2.827, 8.165], [10.419, 5.594, 7.415], [8.931, 3.667, 5.884], [3.517, 6.931, 5.917], [4.404, 2.301, 18.033], [4.359, 4.546, 10.134], [3.648, 3.157, 9.718], [6.504, 3.337, 11.153], [5.972, 8.547, 10.599], [2.628, 7.058, 8.5], [5.298, 7.05, 7.741], [6.586, 6.3, 8.333], [5.758, 1.291, 12.776], [7.691, 7.498, 8.398], [9.003, 6.879, 10.713], [1.378, 5.684, 6.737], [9.818, 1.911, 11.141], [4.404, 8.677, 11.216], [9.067, 2.316, 9.743], [0.288, 0.594, 10.742], [4.754, 1.205, 6.223], [3.985, 2.627, 6.56], [6.572, 0.666, 10.405], [3.937, 1.503, 16.657], [5.816, 10.239, 8.194], [1.142, 0.468, 6.006], [3.6, 3.84, 17.646], [9.658, 3.0, 8.446], [2.318, 9.943, 15.949], [2.437, 2.69, 6.012], [2.148, 4.49, 12.586], [10.167, 6.987, 8.192], [5.768, 4.812, 10.904], [2.113, 3.32, 10.086], [6.278, 10.002, 14.631], [7.506, 3.908, 5.098], [1.206, 8.483, 10.466], [5.705, 9.98, 9.746], [3.308, 9.922, 7.316], [0.088, 3.34, 11.516], [5.055, 7.336, 6.153], [0.331, 9.749, 9.829], [9.062, 7.57, 9.296], [6.566, 5.714, 9.836], [8.795, 1.562, 12.273], [9.349, 9.174, 9.527], [1.389, 4.268, 11.198], [1.452, 8.335, 6.412], [1.031, 9.946, 8.412], [2.088, 7.169, 10.049], [4.341, 2.058, 10.722], [5.306, 8.948, 5.93], [4.108, 9.927, 10.212], [5.655, 5.508, 12.321], [5.923, 6.235, 5.288], [10.247, 4.506, 8.598], [1.723, 9.815, 6.99], [6.281, 4.722, 5.859], [6.855, 5.044, 7.348], [4.933, 3.802, 5.931], [8.547, 2.899, 7.267], [9.44, 5.187, 6.194], [0.447, 2.175, 7.86], [0.943, 2.064, 6.291], [4.836, 10.209, 6.888], [2.92, 0.918, 15.552], [5.89, 1.856, 11.235], [3.486, 5.222, 20.033], [0.797, 3.705, 15.443], [0.09, 6.433, 23.66], [0.085, 8.875, 23.721], [8.84, 2.487, 23.299], [1.836, 6.482, 21.701], [3.585, 6.432, 23.658], [1.837, 1.235, 21.717], [1.836, 7.728, 23.29], [0.156, 9.68, 16.419], [1.777, 8.941, 18.483], [8.836, 9.207, 21.908], [0.889, 3.89, 17.406], [5.339, 2.487, 23.299], [3.438, 10.304, 20.151], [1.696, 0.614, 19.455], [8.953, 5.961, 17.438], [2.085, 3.938, 19.099], [5.333, 6.486, 21.7], [0.639, 7.77, 15.828], [0.089, 5.07, 22.183], [1.837, 3.953, 21.902], [7.088, 8.875, 23.723], [0.087, 3.632, 23.718], [8.432, 0.973, 18.3], [8.837, 7.731, 23.292], [7.083, 10.366, 20.119], [3.935, 7.802, 19.868], [7.098, 5.397, 20.054], [5.289, 4.433, 15.31], [9.424, 2.848, 16.017], [8.8, 9.328, 19.324], [3.587, 10.322, 22.199], [-0.057, 10.268, 20.09], [8.84, 6.483, 21.704], [9.916, 2.406, 17.968], [7.088, 10.323, 22.202], [5.338, 3.958, 21.904], [7.088, 1.19, 23.676], [1.838, 2.485, 23.299], [0.087, 10.322, 22.2], [8.841, 3.953, 21.9], [7.09, 5.069, 22.181], [0.09, 1.188, 23.676], [3.585, 8.873, 23.72], [7.096, 1.895, 19.368], [3.588, 1.187, 23.675], [6.628, 8.054, 19.188], [0.692, 0.792, 17.626], [5.887, 3.097, 18.219], [5.375, 0.921, 18.641], [5.338, 9.211, 21.912], [7.091, 3.632, 23.714], [5.338, 1.239, 21.717], [5.336, 7.729, 23.29], [8.953, 9.027, 17.374], [3.99, 5.383, 16.38], [3.653, 7.32, 15.558], [3.587, 5.069, 22.182], [1.836, 9.208, 21.908], [0.465, 5.247, 19.896], [8.838, 1.234, 21.718], [2.554, 6.55, 17.846], [7.085, 6.435, 23.654], [1.826, 2.003, 15.085], [1.998, 7.254, 19.616], [9.842, 7.625, 19.537], [4.492, 9.033, 17.551], [3.586, 3.63, 23.715], [9.046, 5.796, 19.434], [5.147, 9.547, 19.443], [5.394, 6.363, 19.508], [2.477, 4.787, 15.178], [9.63, 6.666, 15.828], [4.588, 9.188, 12.745], [8.495, 3.489, 18.926], [0.72, 2.476, 19.571], [1.908, 6.662, 13.756], [7.236, 4.373, 16.657], [7.5, 7.12, 12.412], [-0.183, 5.356, 14.765], [3.832, 0.713, 14.213], [4.065, 3.48, 13.531], [6.606, 8.286, 16.418], [9.9, 10.306, 14.879], [8.186, 7.13, 14.925], [3.408, 7.423, 11.074], [8.194, 1.203, 14.399], [2.966, 8.339, 16.92], [5.563, 6.108, 17.543]]}, "run_times": ["melt and quench of 2 cells with the learned potential PET-MAD, 64 runs (162 atoms): 2,042 to 5,028 s each on 4 vCPUs (AMD EPYC, Intel Xeon).", "r²SCAN relaxation, 128 runs (162 atoms): 118 to 1,230 s each on 16 vCPUs (AMD EPYC, Intel Xeon).", "HSE06 single point, 4 runs (162 atoms): 370 to 527 s each on 16 vCPUs (AMD EPYC)."]}